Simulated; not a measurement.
{"formula": "In15GaSn4", "space_group": "P4/mmm", "property": "optical response and colour of a metal", "method": {"name": "r²SCAN", "program": "dft", "known_error": "In our tests on 21 metals, its reflectance near 633 nm missed the measured one by 4 percentage points in the median, but by 19 to 28 in copper, TiN and AuAl₂, and in an earlier test by 38 in VN."}, "notes": ["The spectrum is that of independent particles, without local fields or spin–orbit coupling. The free electrons' damping isn't calculated, but taken as 0.1 eV. The transitions between bands are smeared by 0.1 eV, and their lifetimes, which would smooth peaks and dips, are left out.", "A reflectance is a flat surface's at normal incidence, and the colour is that of its mirror reflection in daylight. They and ε are means over polarisations. The film is free-standing and has that mean ε, and the sunlight is AM1.5G. The sphere is far smaller than the wavelength, and a value for a range is a mean over photon energy.", "The lowest plasmon is taken as the first energy at which ε₁ rises through zero with an ε₂ under 2, or under 5 if that zero is sharp. The strongest peak of energy loss can lie far higher. Over 8 eV ε₁ often grazes zero, so the plasmon can be many eV wide, and another zero could have counted. Its energy hasn't been tested against measurement.", "The remaining notes are on the crystal's structure and ground state.", "r²SCAN puts grey tin, the reference for Sn, about 0.1 eV per atom too far below white tin, the metal (against the real difference in Mehl et al., arXiv:2010.07168). So a metal's formation energy can be about 0.1 eV too high for each Sn atom, as our fit to measured intermetallics also finds, with a wide scatter. That changes its energy above the hull only where elemental Sn is a competing phase."], "values": {"unscreened_plasma_energy_of_free_electrons_eV": 8.64, "least_unscreened_plasma_energy_over_polarisations_eV": 8.3, "polarisation_of_plasmon_and_onset": "none, as they are those of the mean ε", "lowest_plasmon_eV": 11.55, "interband_onset_eV": null, "reflectance_percent": {"450 nm": 89, "550 nm": 88, "633 nm": 88, "650 nm": 88}, "permittivity_at_633_nm": {"ε1": -42, "ε2": 20}, "interband_ε2": {"0.5 eV": 131, "0.75 eV": 74, "1 eV": 35, "1.25 eV": 28, "1.5 eV": 33, "2 eV": 18, "3 eV": 5.5, "5 eV": 1.1}, "plasmonic_quality_−ε1/ε2_at_633_nm": 2.1, "colour_CIELAB": {"L*": 95, "a*": 0, "b*": 0, "C*": 0}, "sunlight_absorbed_by_an_opaque_piece_percent": 11, "daylight_through_a_10_nm_film_percent": 13, "width_of_hyperbolic_range_eV": 0.0, "absorption_of_a_small_sphere_in_water_um2_per_um3": {"400 to 700 nm": 4.0, "700 to 1350 nm": 1.1}, "mean_interband_ε2_from_800_to_2500_nm": 53}, "structure": {"cell": {"a": 4.845, "c": 22.238}, "sites": [["In", "1a", 0, 0, 0], ["In", "2e", 0, 0.5, 0.5], ["In", "2g", 0, 0, 0.1969], ["In", "2g", 0, 0, 0.3988], ["In", "4i", 0, 0.5, 0.0939], ["In", "4i", 0, 0.5, 0.297], ["Ga", "1c", 0.5, 0.5, 0], ["Sn", "2h", 0.5, 0.5, 0.1936], ["Sn", "2h", 0.5, 0.5, 0.3981]], "relaxed_in": "r²SCAN", "starting_structure": "a calculated one from the Alexandria database"}, "ground_state": {"method": "r²SCAN", "program": "dft", "energy_above_hull_meV_per_atom": 74, "magnetic_order": "none"}, "notes_on_the_results": {"notes": ["The free electrons' plasma energy is 8.64 eV (8.8 across c and 8.3 along c). With the transitions between bands, the lowest plasmon lies at 11.55 eV, where the mean ε₁ rises through zero and ε₂, with the free electrons' part, is 0.09.", "The mean ε₂ of the transitions between bands is already over 1 at 0.3 eV, the lowest energy that is looked at, so no onset is given. A clear window, in which it stays under 1 just above the plasmon, is looked for only where the plasmon lies under 5 eV.", "At 633 nm, depending on the polarisation, it reflects 89% across c and 86% along c, a contrast of 2 points by the unrounded values.", "The absorption of a small sphere of it in water has no strong, clear peak between 0.5 and 5 eV, but rises to 62 μm² per μm³ by 5 eV. The sphere's plasmon needs ε₁ near −3.5 and a small ε₂."]}, "run_times": {"this_property": ["r²SCAN single point with independent-particle optics (20 atoms, 128 k-points, 64-point k-mesh for the optics, 279 bands, k·p interpolation between the k-points): 13 min on 4 vCPUs (Intel Xeon)."]}}